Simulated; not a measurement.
{"material": "amorphous SiO₂/largely crystalline HfO₂ with an oxide layer of 75% Ge and 25% Pr", "family": "dipole layers between amorphous silica and largely crystalline hafnia", "design": {"dopant": "Ge", "codopant": "Pr", "share": 25}, "added_cations_1e14_per_cm2": {"Ge": 5.44, "Pr": 1.81}, "method": "Learned potentials made this structure. NEP89 quenched the two films, and PET-MAD relaxed them, and then, with every mass set to 25 u, melted the middle of the stack at 5000 K, held it at 3200 K for 4.5 ps, cooled it to 1400 K in 9 ps and then to 100 K, and relaxed it. r²SCAN in our DFT code at 500 eV (PAW, Γ point, dipole correction) then relaxed it for up to 12 steps, towards 0.12 eV/Å. Atoms tagged 0 stayed where the potentials put them, and those tagged 2 moved as one body. The undoped stacks' and crystalline oxides' values were calculated beforehand in our DFT code, with the same PAW files. A threshold shift is the vacuum step of a blank, which is the same stack with a layer of HfO₂, less this stack's. The learned potential is poor for open 4f shells, so it melted La in place of Pr, and only the DFT relaxation tells the two apart. There Pr is trivalent, with its 4f electrons held in the core, so their levels are left out of the gap.", "check_against_measurements": "This method missed its check: for six elements, differences between mean shifts were 0.32 V off, where 0.25 was allowed and predicting no change gives 0.44. That supports a large change's direction, and not its size. The other quantities are unchecked. No measured shift was compared for Ge. No measured shift was compared for Pr.", "limits": "There is no silicon channel, gate metal or fixed charge, and the layer was put at the interface by hand. The potentials have no explicit long-range electrostatics. PET-MAD's energies favour large dipoles more than r²SCAN's do, so it probably exaggerates differences between layers. The slab's free faces can set its gap. The melt's height is fixed by an assumed volume for each oxide, which the added thickness mostly repeats.", "note": "This is one small glass. Its step scatters from glass to glass by 0.6 to 1.2 V, depending on the layer, so only the mean of many is a prediction. A state's shares are as our DFT code divides it among the atoms, and another division would give other shares.", "caution": "Some of these results are doubtful; see the notes after them.", "zero_of_the_shifts": "The blank only adds HfO₂ to HfO₂, which should shift nothing, yet its vacuum step lies 0.26 ± 0.05 V from that of the stack with no layer, for an unknown cause. So the zero of these shifts is unsure by about that much, and those from the blank were mostly more negative than the measured ones. This layer's mean shift is negative from the blank and positive from the stack with no layer, so the calculation doesn't show which way it moves a threshold.", "threshold_shift_of_all_cells_V": {"mean": -0.194, "standard_error": 0.071, "cells": 126, "mean_from_the_stack_with_no_layer": 0.079}, "r2SCAN": {"vacuum_step_hafnia_less_silica_eV": -0.923, "slab_gap_eV": 3.329, "highest_filled_state_shares": {"O": 0.94, "Si": 0.0, "Hf": 0.06, "Ge": 0.0, "Pr": 0.0}, "lowest_empty_state_shares": {"O": 0.63, "Si": 0.04, "Hf": 0.05, "Ge": 0.26, "Pr": 0.02}, "threshold_shift_V": -0.539, "largest_force_left_eV_per_angstrom": 0.097, "dopants": {"Ge": {"effective_coordination_number": 3.97, "oxygen_bond_angstrom": 1.755, "share_of_its_oxygens_on_Si": 0.52, "share_of_its_oxygens_on_Hf": 0.33}, "Pr": {"effective_coordination_number": 6.39, "oxygen_bond_angstrom": 2.473, "share_of_its_oxygens_on_Si": 0.21, "share_of_its_oxygens_on_Hf": 0.79}}, "Si_O_Si_bridges": 40, "oxygens_on_one_Si": 16, "O_O_bonds": 0}, "structure_from_the_learned_potentials": {"cell_angstrom": [10.5, 10.5, 29.0], "elements": "O Si O O O O O O O O O O O Si Si Si O O Si Si O O O O Si Si O Si Si O Si O Si O O O O Si O Si Si O O O Si O O O O O Si O O O O O O O Si O Si O Si O O Si Si Si Si O O O Hf O O Hf Hf O O O O O O O O O O O O Hf O O O Hf O Hf O O O O O O Hf O Hf O O Hf Hf Hf O O Hf O O O Hf Hf O O O O Hf O Hf Hf O Hf O Hf O Hf O O Hf Hf O O O Hf O O O Hf O O Ge Ge Ge O O O O O O O O Ge Pr Ge O O O O O Ge Pr", "tags": "01100111000100001100110111110001100100111000001010010110000111100011001111121122222111212221111211212221112211212222112211212122112221122211121211111111111111111111111", "positions_angstrom": [[9.02, 7.674, 5.935], [7.459, 5.378, 13.48], [2.94, 7.002, 10.585], [6.569, 7.898, 8.545], [5.704, 0.952, 7.587], [9.235, 0.705, 12.597], [6.699, 4.04, 13.977], [2.55, 1.692, 9.712], [7.184, 9.766, 5.997], [5.627, 4.313, 5.369], [6.888, 3.154, 7.254], [4.185, 2.583, 11.725], [9.786, 10.264, 5.895], [10.114, 6.482, 6.273], [3.222, 9.884, 6.215], [6.782, 3.162, 5.626], [6.583, 9.881, 12.92], [4.157, 5.519, 12.298], [4.653, 4.762, 6.635], [9.652, 3.538, 5.91], [5.325, 5.931, 10.055], [10.154, 6.18, 11.858], [3.261, 10.345, 7.767], [5.676, 2.544, 9.637], [6.359, 2.907, 15.117], [2.01, 7.869, 9.582], [2.132, 9.498, 9.738], [9.974, 7.604, 11.119], [9.175, 4.836, 8.532], [6.327, 1.685, 5.135], [5.993, 0.391, 6.063], [7.596, 10.122, 10.249], [9.356, 4.809, 11.517], [0.166, 2.249, 5.768], [3.303, 5.57, 6.21], [10.356, 8.76, 12.194], [5.41, 5.811, 7.601], [2.508, 6.942, 6.627], [9.677, 4.384, 9.992], [5.427, 1.821, 11.052], [7.826, 8.788, 9.31], [2.224, 7.022, 8.22], [3.272, 8.268, 6.135], [9.987, 6.098, 7.865], [8.67, 9.215, 6.426], [1.891, 0.118, 5.594], [7.82, 5.193, 11.917], [4.352, 3.371, 7.471], [4.597, 8.364, 12.187], [10.084, 5.055, 5.463], [0.534, 0.724, 6.298], [1.612, 2.471, 12.055], [1.067, 7.062, 5.916], [4.95, 0.248, 11.079], [9.711, 3.604, 12.477], [8.748, 9.251, 8.047], [8.274, 3.358, 5.054], [9.363, 3.619, 7.493], [5.638, 2.512, 8.06], [2.947, 4.31, 10.336], [4.999, 9.902, 12.469], [5.144, 1.13, 17.809], [2.811, 0.183, 14.712], [4.597, 10.316, 5.495], [0.81, 0.624, 7.927], [6.348, 6.304, 8.801], [2.754, 2.776, 10.954], [3.836, 5.648, 10.696], [2.168, 0.381, 8.817], [7.698, 5.417, 8.796], [6.447, 6.64, 13.63], [0.46, 7.655, 9.887], [0.122, 7.704, 18.541], [9.304, 8.757, 14.774], [7.3, 8.698, 20.333], [1.99, 0.736, 23.514], [2.059, 10.297, 19.758], [1.488, 6.325, 19.098], [3.739, 7.135, 23.945], [3.739, 9.942, 23.886], [7.238, 9.944, 23.894], [7.24, 1.886, 23.944], [3.739, 4.693, 23.891], [7.318, 0.732, 19.447], [7.181, 3.66, 20.326], [3.698, 5.938, 20.192], [8.979, 4.74, 21.938], [0.168, 8.836, 20.299], [8.988, 7.461, 22.13], [8.988, 0.739, 23.516], [5.488, 9.988, 21.932], [3.92, 0.015, 13.521], [2.048, 3.538, 18.097], [5.428, 10.403, 19.705], [9.124, 6.625, 19.424], [1.989, 5.987, 23.518], [7.171, 5.414, 18.615], [1.211, 0.012, 14.042], [8.978, 9.988, 21.932], [8.883, 9.038, 18.209], [7.237, 4.695, 23.899], [5.488, 4.739, 21.937], [5.49, 0.738, 23.517], [5.95, 9.166, 18.147], [5.401, 4.779, 19.739], [3.774, 8.823, 20.198], [3.739, 1.883, 23.944], [0.24, 3.324, 22.418], [0.466, 2.265, 18.474], [2.191, 4.571, 19.849], [1.987, 4.735, 21.935], [3.029, 9.418, 15.717], [3.741, 8.573, 22.415], [1.99, 2.209, 22.126], [5.489, 7.46, 22.132], [1.986, 9.984, 21.931], [3.335, 7.38, 18.86], [8.793, 4.671, 19.657], [0.237, 9.943, 23.883], [0.24, 7.135, 23.944], [1.411, 7.654, 14.333], [0.139, 0.869, 19.865], [0.24, 8.572, 22.414], [3.722, 0.809, 20.042], [7.239, 3.329, 22.421], [8.928, 10.177, 19.903], [7.241, 7.137, 23.946], [3.74, 3.324, 22.418], [0.246, 3.635, 20.163], [0.046, 2.062, 13.236], [0.241, 1.884, 23.943], [8.988, 5.989, 23.521], [5.492, 2.211, 22.132], [1.879, 8.813, 18.342], [7.255, 7.556, 18.623], [5.49, 5.988, 23.522], [8.989, 2.212, 22.13], [0.238, 4.693, 23.889], [4.663, 4.099, 18.016], [3.685, 2.324, 17.269], [3.818, 3.477, 20.355], [1.989, 7.458, 22.128], [8.676, 5.822, 14.497], [7.239, 8.578, 22.418], [2.023, 1.066, 18.084], [10.091, 2.809, 15.048], [0.301, 8.941, 13.86], [9.08, 3.017, 16.441], [4.826, 6.903, 13.064], [3.108, 6.785, 16.87], [6.733, 1.384, 14.936], [7.411, 7.374, 16.495], [5.285, 6.752, 18.539], [7.394, 3.473, 16.333], [4.89, 3.292, 15.661], [9.366, 1.475, 17.299], [8.51, 7.776, 10.416], [2.752, 7.722, 15.468], [7.159, 0.166, 16.871], [8.924, 7.198, 15.608], [2.88, 1.545, 15.509], [10.259, 6.992, 16.677], [4.129, 6.967, 14.656], [6.865, 1.878, 11.792], [9.65, 3.948, 17.845], [7.688, 0.323, 11.9], [5.446, 5.588, 16.438]]}, "structure_after_r2SCAN": {"cell_angstrom": [10.5, 10.5, 29.0], "elements": "O Si O O O O O O O O O O O Si Si Si O O Si Si O O O O Si Si O Si Si O Si O Si O O O O Si O Si Si O O O Si O O O O O Si O O O O O O O Si O Si O Si O O Si Si Si Si O O O Hf O O Hf Hf O O O O O O O O O O O O Hf O O O Hf O Hf O O O O O O Hf O Hf O O Hf Hf Hf O O Hf O O O Hf Hf O O O O Hf O Hf Hf O Hf O Hf O Hf O O Hf Hf O O O Hf O O O Hf O O Ge Ge Ge O O O O O O O O Ge Pr Ge O O O O O Ge Pr", "tags": "01100111000100001100110111110001100100111000001010010110000111100011001111121122222111212221111211212221112211212222112211212122112221122211121211111111111111111111111", "positions_angstrom": [[9.02, 7.674, 5.935], [7.41, 5.23, 13.407], [2.942, 6.988, 10.576], [6.569, 7.898, 8.545], [5.704, 0.952, 7.587], [9.238, 0.644, 12.572], [6.548, 3.962, 13.934], [2.574, 1.679, 9.707], [7.184, 9.766, 5.997], [5.627, 4.313, 5.369], [6.888, 3.154, 7.254], [4.209, 2.575, 11.726], [9.786, 10.264, 5.895], [10.114, 6.482, 6.273], [3.222, 9.884, 6.215], [6.782, 3.162, 5.626], [6.571, 9.828, 12.889], [4.139, 5.504, 12.296], [4.653, 4.762, 6.635], [9.652, 3.538, 5.91], [5.325, 5.924, 10.056], [10.081, 6.126, 11.869], [3.261, 10.345, 7.767], [5.687, 2.53, 9.636], [6.296, 2.778, 15.064], [1.998, 7.853, 9.587], [2.096, 9.486, 9.72], [9.954, 7.547, 11.117], [9.175, 4.836, 8.532], [6.327, 1.685, 5.135], [5.993, 0.391, 6.063], [7.59, 10.104, 10.239], [9.369, 4.714, 11.506], [0.166, 2.249, 5.768], [3.303, 5.57, 6.21], [10.368, 8.688, 12.188], [5.41, 5.811, 7.601], [2.508, 6.942, 6.627], [9.702, 4.353, 9.969], [5.436, 1.798, 11.048], [7.824, 8.777, 9.305], [2.224, 7.022, 8.22], [3.272, 8.268, 6.135], [9.987, 6.098, 7.865], [8.67, 9.215, 6.426], [1.891, 0.118, 5.594], [7.802, 4.971, 11.86], [4.352, 3.371, 7.471], [4.584, 8.331, 12.167], [10.084, 5.055, 5.463], [0.534, 0.724, 6.298], [1.652, 2.383, 12.063], [1.067, 7.062, 5.916], [4.934, 0.232, 11.07], [9.791, 3.513, 12.446], [8.748, 9.251, 8.047], [8.274, 3.358, 5.054], [9.363, 3.619, 7.493], [5.638, 2.512, 8.06], [2.946, 4.287, 10.346], [4.986, 9.867, 12.453], [5.05, 0.914, 17.778], [2.774, 0.054, 14.694], [4.597, 10.316, 5.495], [0.81, 0.624, 7.927], [6.348, 6.304, 8.801], [2.772, 2.75, 10.965], [3.831, 5.632, 10.697], [2.168, 0.381, 8.817], [7.698, 5.417, 8.796], [6.521, 6.588, 13.469], [0.46, 7.587, 9.901], [0.047, 7.452, 18.479], [9.295, 8.529, 14.736], [7.204, 8.446, 20.273], [1.889, 0.475, 23.458], [1.962, 10.054, 19.701], [1.408, 6.082, 19.028], [3.638, 6.874, 23.89], [3.638, 9.681, 23.83], [7.137, 9.683, 23.838], [7.14, 1.624, 23.889], [3.638, 4.432, 23.836], [7.233, 0.476, 19.379], [7.09, 3.416, 20.268], [3.605, 5.691, 20.143], [8.878, 4.478, 21.882], [0.067, 8.585, 20.235], [8.887, 7.2, 22.074], [8.888, 0.478, 23.46], [5.387, 9.726, 21.877], [3.91, -0.038, 13.519], [1.945, 3.304, 18.044], [5.331, 10.139, 19.658], [9.047, 6.384, 19.364], [1.889, 5.726, 23.463], [7.078, 5.186, 18.574], [1.19, -0.142, 14.031], [8.877, 9.727, 21.876], [8.79, 8.813, 18.132], [7.136, 4.434, 23.844], [5.387, 4.478, 21.881], [5.39, 0.477, 23.462], [5.853, 8.924, 18.082], [5.315, 4.543, 19.696], [3.687, 8.567, 20.144], [3.638, 1.622, 23.888], [0.139, 3.063, 22.362], [0.366, 2.022, 18.405], [2.093, 4.329, 19.8], [1.886, 4.474, 21.88], [3.028, 9.291, 15.692], [3.64, 8.312, 22.359], [1.889, 1.947, 22.071], [5.388, 7.199, 22.077], [1.886, 9.723, 21.875], [3.256, 7.133, 18.813], [8.707, 4.438, 19.619], [0.136, 9.682, 23.828], [0.139, 6.874, 23.888], [1.459, 7.506, 14.287], [0.028, 0.619, 19.783], [0.139, 8.311, 22.358], [3.627, 0.544, 20.005], [7.138, 3.068, 22.365], [8.842, 9.913, 19.855], [7.14, 6.876, 23.891], [3.639, 3.063, 22.362], [0.149, 3.378, 20.11], [0.071, 1.957, 13.226], [0.14, 1.623, 23.887], [8.887, 5.728, 23.466], [5.391, 1.95, 22.076], [1.795, 8.575, 18.279], [7.166, 7.328, 18.554], [5.389, 5.727, 23.466], [8.888, 1.951, 22.074], [0.137, 4.432, 23.833], [4.568, 3.882, 17.984], [3.605, 2.134, 17.25], [3.713, 3.227, 20.294], [1.888, 7.197, 22.073], [8.644, 5.603, 14.424], [7.138, 8.316, 22.362], [1.936, 0.836, 18.043], [10.066, 2.667, 15.026], [0.306, 8.774, 13.86], [8.999, 2.872, 16.377], [4.869, 6.875, 13.035], [3.086, 6.581, 16.798], [6.737, 1.271, 14.922], [7.352, 7.086, 16.43], [5.206, 6.521, 18.498], [7.339, 3.405, 16.245], [4.829, 3.113, 15.636], [9.231, 1.299, 17.209], [8.502, 7.752, 10.399], [2.794, 7.589, 15.429], [7.081, 0.025, 16.9], [8.875, 6.966, 15.546], [2.783, 1.424, 15.48], [10.2, 6.741, 16.616], [4.253, 6.931, 14.663], [6.869, 1.839, 11.792], [9.572, 3.744, 17.809], [7.684, 0.282, 11.896], [5.397, 5.38, 16.416]]}, "notes_on_the_results": {"known_limit": "Where our DFT code holds a lanthanide's 4f shell in the core, it uses pslibrary's PAW files with an added f projector. That projector was set by agreement with VASP, so a repeat in VASP isn't wholly independent. "}, "run_times": ["melt and quench of 2 cells with the learned potential PET-MAD, 64 runs (167 atoms): 2,354 to 7,652 s each on 4 vCPUs (AMD EPYC, Intel Xeon).", "r²SCAN relaxation in our DFT code, 128 runs (167 atoms): 115 to 1,089 s each on 16 vCPUs (AMD EPYC, Intel Xeon).", "HSE06 single point in our DFT code, 4 runs (167 atoms): 449 to 905 s each on 16 vCPUs (AMD EPYC, Intel Xeon)."]}